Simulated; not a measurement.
{"formula": "Sb2S3", "space_group": "Pnma", "property": "point defect", "of": {"defect": "Cr on Sb's site", "site": ["Sb", "4c", 0.3525, 0.25, 0.9652]}, "method": {"name": "r²SCAN+rVV10 supercell at one k-point, searched from several starting structures in PBEsol, corrected for its size, and set against HSE06's band edges, with the energies of the states that are stable or nearly so from a larger supercell of 120 atoms", "program": "VASP 6.6.1, with our DFT code for the band edges and the permittivity, and pydefect 0.10.1 for the correction", "known_error": "Twenty-nine levels of Ti to Cu, nearly all in tetrahedral semiconductors, were 0.2 eV from measured ones on average, but both in gaps of over 3.5 eV were 0.8 too high; formation energies were 0.5 eV off for Schottky and Frenkel pairs, nearly all in halides, and a like calculation of neutral oxygen vacancies was 0.8 eV off; those tests had no larger supercell."}, "notes": ["Only the nearest neighbours are listed, so longer bonds may be left out. An element's sites are numbered in the order in which the structure lists them.", "The remaining notes are on the crystal's structure and ground state.", "The gap in r²SCAN+rVV10 is typically 20 to 30% too narrow, by our tests."], "caution": "Some of these results are doubtful; see the notes after them.", "values": {"host_band_gap_eV": 1.82, "stable_charges": null, "transition_levels": [{"charges": "0/-1", "above_valence_band_eV": 1.36, "below_conduction_band_eV": 0.46}], "formation_energy_with_fermi_level_at_valence_band_top_eV": {"0": 0.86, "-1": 2.23}, "formation_energy_with_fermi_level_in_mid_gap_eV": 0.86, "growth_for_these_energies": {"favours_the_defect": "most", "chemical_potentials_from_elements_at_0_K_eV": {"Cr": -1.96, "Sb": 0.0}, "in_equilibrium_with": ["solid CrSbS₃ from the Materials Project"]}, "unpaired_electrons": {"0": 3, "-1": 4}, "capture_of_a_carrier": {"charge_before": -1, "captures": "hole", "zero_phonon_line_eV": 1.36, "relaxation_energy_eV": 0.53, "mean_phonon_energy_meV": 28, "huang_rhys_factor": 19.2, "classical_barrier_to_nonradiative_capture_eV": 0.32, "emission_peak_if_radiative_eV": 0.83, "emission_width_at_300_K_eV": 0.41}}, "structure": {"cell": {"a": 11.472, "b": 3.841, "c": 11.215}, "sites": [["Sb", "4c", 0.029, 0.25, 0.1734], ["Sb", "4c", 0.3525, 0.25, 0.9652], ["S", "4c", 0.0496, 0.25, 0.6224], ["S", "4c", 0.2048, 0.25, 0.3092], ["S", "4c", 0.376, 0.25, 0.5607]], "relaxed_in": "r²SCAN+rVV10", "starting_structure": "a measured one from the Crystallography Open Database"}, "ground_state": {"method": "r²SCAN+rVV10", "program": "our DFT code", "energy_above_hull_meV_per_atom": 0, "magnetic_order": "none"}, "notes_on_the_results": {"notes": ["Charges from +3 to −3 were calculated, in a supercell of 60 atoms whose images lie 11.2 Å apart. There, at one mean-value k-point, away from Γ, VASP relaxed 93 defect structures with PBEsol, and then, with r²SCAN+rVV10, the best at each charge that the defect held. A relaxation stops, often at its first step in the second functional, once it is predicted to gain under 4 meV more in the first or 8 meV in the second, and that gain is counted. One that runs out of steps may have up to 50 meV left. The size correction (after Kumagai and Oba) uses a static permittivity of 11 to 124 by axis. Each of two sites of Sb had its own search through the charges. The numbers here are for the site Sb2, on which the defect costs least in r²SCAN+rVV10, to within 0.05 eV, at a charge of 0.", "Aligned by the mean electrostatic potential, HSE06's valence-band top lies 0.21 eV below r²SCAN+rVV10's, and its conduction-band bottom 0.17 eV above r²SCAN+rVV10's, whose gap is 1.45 eV with the supercell's settings. These values leave out spin–orbit coupling, which narrows the ground state's gap by 0.05 eV. Unless it is said below, a deep level stays put while those edges move, so its depth changes by that edge's shift.", "With r²SCAN+rVV10, VASP also relaxed the states that are stable or nearly so in a larger supercell, of 120 atoms whose images lie 16.0 Å apart, and corrected them likewise. That changed their energies by −0.09 eV at +3, −0.02 eV at +2, −0.07 eV at +1, −0.04 eV at 0, 0.00 eV at −1 and +0.28 eV at −3. The results include those changes, while the structures, the relaxation that follows a capture and the energy of any state that wasn't run there are the first cell's. Counting from the valence-band top, the first cell alone gave (0/−1) at 1.32 eV; (−1/−3) at 1.44 eV. Not all of that is settled. A still larger cell might move (−1/−3) by up to as much again, either way.", "Not every state passed its checks in the larger supercell: at a charge of −2, a carrier that was held in the first cell didn't stay localised there. So that cell gives no settled energy at a charge of −2. Any figure for that charge is only rough, and takes its change from the nearest states that passed, as +0.14 eV at −2.", "The structure changes from the first supercell to the larger, by about 0.3 Å at a charge of −3. So the energy at such a charge is that of the new form, while any structure that is described for it is the first cell's, which a larger crystal may not have.", "At so high a charge as −3, a cell of twice the volume isn't known to be more accurate than the first, so what rests on its change there is less sure.", "At a charge of +3, it has 5 S at 2.04 to 2.41 Å, where Sb had 5 S at 2.47 to 2.84 Å, and lies 0.8 Å off the site. At a charge of 0, with three unpaired electrons and 89% of the atoms' spin on one Cr, it has 5 S at 2.27 to 2.44 Å, where Sb had 5 S at 2.47 to 2.84 Å, and lies 0.4 Å off the site. At a charge of −1, with four unpaired electrons and 92% of the atoms' spin on one Cr, it has 5 S at 2.50 to 2.56 Å, where Sb had 5 S at 2.47 to 2.84 Å, and lies 0.3 Å off the site. At a charge of −3, with four unpaired electrons and 93% of the atoms' spin on one Cr, it has 5 S at 2.48 to 2.58 Å, where Sb had 5 S at 2.47 to 2.84 Å, and lies 0.3 Å off the site, and 2 Sb atoms have moved 0.9 Å off their sites.", "At a charge of −1 the defect can capture a hole from the valence-band top, which frees 1.36 eV. The atoms then move, by 3.3 amu^½ Å in mass-weighted distance, and give 0.53 eV to phonons, so the emission peaks at 0.83 eV. Of that relaxation, 0.14 eV is the correction for the cell's size, mostly for the ions' polarisation beyond it. The motion and its forces are only those within the cell. By the forces that set off that motion, the phonons' mean energy is 28 meV, and so the Huang–Rhys factor is 19. That makes the band 0.29 eV wide at half its height in the cold, and 0.41 eV at 300 K. The two states' parabolas cross 0.32 eV up, which is the classical barrier to capture without light. Any error in HSE06's gap passes into these energies. Stiff modes rule the phonons' mean energy, so the Huang–Rhys factor is a lower bound. This isn't the light of a transition within Cr's own d or f shells, which wasn't calculated. In our tests in GaN, this method's emission peaks were 0.15 to 0.9 eV too low.", "Where Cr has a partly filled d or f shell, its levels are less sure, since r²SCAN misplaces such a shell. At a charge of −2 a state with five unpaired electrons lay lowest in PBEsol, but had some of its charge in a band. So the one that was kept, with one unpaired electron, may be an excited state, and that charge more stable than it seems. Not every starting structure settled in the search for a distortion that traps an electron at a charge of +3, so a lower state at a charge of +2 may have been missed.", "The levels on the other site are only for information, and are from r²SCAN+rVV10's energies in the first supercell, counted from HSE06's valence-band top. On Sb1 it costs 0.28 eV more in mid-gap, and has (+2/0) at 0.11 eV; (0/−1) at 1.23 eV; (−1/−3) at 1.44 eV.", "The last two electrons at a charge of −3 were also put into the perfect crystal, in the first supercell, with their distortion, and relaxed as the defect was. Their level there is 1.61 eV above the valence-band top. The defect's own level can't be set directly against that, since its size correction puts the whole charge at the guest. With the guest and the pair corrected as two point charges instead, the defect binds each electron 0.02 eV more deeply than the perfect crystal does. The crystal may also hold a deeper pair of another kind, which wasn't sought.", "This method gives each carrier all of its band edge's move from r²SCAN to HSE06, or none of it, though a carrier may really take a part. Carriers that several atoms near the defect share, or that spread widely only in the larger supercell, are given none, which may leave the calculated state too low at a charge of +3 and −2. Carriers in a wide orbital are given all of it, which raises the calculated state by 0.4 eV at a charge of +2 and 0.2 eV at +1, and may be too much. So the energy at a charge of +2 or −2 turns on that, and isn't settled. That leaves the list of stable charges and the level (+3/0) unsettled.", "These further numbers aren't settled. At a charge of +2 the search for a trapped electron found one that is bound by 1.35 eV, but its level reached the gap's other edge, where this method can't follow it. The distortion that traps the electron costs 0.14 eV, so that its light would peak at 0.34 eV.", "At a charge of −3 the last two electrons are bound hardly more deeply, if at all, than a pair that the perfect crystal holds by itself. So they may well be the host's, and that charge isn't counted. The charge +2 misses being stable by 0.16 eV. But its hole is taken to move with the valence-band top from r²SCAN to HSE06, which adds 0.43 eV, while those at +3 aren't, in much the same structure. So it may be stable, and its energy and levels aren't settled. Whether a charge more positive than 0 is stable isn't known, since that turns on an energy that this method can't give. Whether a charge more negative than −1 is stable isn't known, since that turns on an energy that this method can't give.", "These numbers aren't settled, and are only for information. The charges that came out stable are +3, 0, −1 and −3. With the Fermi level at the valence-band top, the formation energy came out at 0.85 eV at a charge of +3, 1.01 eV at +2, 0.90 eV at +1, 5.06 eV at −2 and 5.37 eV at −3. Counted from the valence-band top, the runs put the level (+3/0) at 0.00 eV and the level (−1/−3) at 1.57 eV.", "The remaining notes are on the crystal's structure and ground state.", "Only estimates put some other structures of this formula higher, so one may still be lower. They rest partly on a stored DFT result in ABINIT's r²SCAN, shifted by a fit to the scale of our DFT code's r²SCAN+rVV10, and partly on a structure that a learned potential relaxed, and DFT didn't."]}, "run_times": {"this_property": ["Our DFT code, r²SCAN single point, 2 runs (20 atoms): 10 s (20 k-points) and 14 s (90 k-points) on 4 vCPUs.", "Our DFT code, r²SCAN single point with band energies, 6 runs (20 atoms): from 13 s (48 k-points, bands at 4 k-points) to 35 s (20 k-points, bands at 16 k-points) on 4 vCPUs, summing to 2.1 min.", "Our DFT code, HSE06 single point with band energies (20 atoms, 32 k-points, bands at 2 k-points): 1.9 min on 32 vCPUs (AMD EPYC).", "Our DFT code, r²SCAN DFPT Γ-point phonons, permittivity and Born charges with their ground state (20 atoms, 32 k-points, further k-points of its own for the field's response): 2.3 min on 16 vCPUs (AMD EPYC).", "Our DFT code, r²SCAN DFPT Γ-point phonons with their ground state (20 atoms, 126 k-points): 2.0 min on 16 vCPUs (AMD EPYC).", "pydefect, finite-size charge corrections, 116 runs: 2 to 5 s each on 4 vCPUs, summing to 6.0 min.", "Its runs, timed or not, include those on the perfect crystal, and any on an element, but not those behind its hull of competing phases."]}}